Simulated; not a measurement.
{"formula": "Ag2AuAlF6", "space_group": "C2/m", "property": "spin–orbit splittings at the band edges", "method": {"name": "r²SCAN with spin–orbit coupling", "program": "dft", "known_error": "In our tests on 11 semiconductors with no atom heavier than tellurium, r²SCAN's split-off energies were typically 5% under the measured ones (in Carrier and Wei, arXiv:cond-mat/0403409), while its gaps are usually too narrow, and its spin splittings have had only one test against measurement (Sakano et al., arXiv:1205.3005)."}, "notes": ["The bands, and so the gap, were made self-consistent with spin–orbit coupling, with no atom moved.", "The crystal has an inversion, which with time reversal keeps every level twofold, so no band's spins are split.", "Coordinates of k are in the reciprocal axes of the conventional cell.", "The remaining notes are on the crystal's structure and ground state.", "r²SCAN puts Cu's and Ag's filled d levels too high, so such a compound's gap is typically 1 to 2 eV too narrow, and can close."], "structure": {"cell": {"a": 6.937, "b": 8.334, "c": 5.043, "beta": 111.84}, "sites": [["Ag", "4g", 0, 0.1757, 0], ["Au", "2c", 0, 0, 0.5], ["Al", "2d", 0, 0.5, 0.5], ["F", "4i", 0.3141, 0, 0.6873], ["F", "8j", 0.149, 0.3477, 0.7383]], "relaxed_in": "r²SCAN", "starting_structure": "a calculated one from the Alexandria database"}, "values": {"r²SCAN_gap_without_the_coupling_eV": 1.8, "r²SCAN_gap_with_the_coupling_eV": 1.78, "valence_top_at": "near k = (0.19, 0.02, 0.17)", "conduction_bottom_at": "Γ", "valence_spin_splitting_meV": 0, "valence_spin_splitting_coefficient_α_eV_Å": 0, "conduction_spin_splitting_meV": 0, "conduction_spin_splitting_coefficient_α_eV_Å": 0}, "ground_state": {"method": "r²SCAN", "program": "dft", "energy_above_hull_meV_per_atom": 47, "magnetic_order": "none"}, "notes_on_the_results": {"notes": ["Without the coupling, neither edge is a threefold level that lies clear of the other bands, so no split-off energy is given."]}, "run_times": {"this_property": ["r²SCAN+SOC single point with band energies (10 atoms, 80 k-points, with a search for the band edges over many further k-points): 10 s on 16 vCPUs (AMD EPYC)."]}}